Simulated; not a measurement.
{"formula": "Ca2VO4Br", "space_group": "Pbcm", "property": "spin–orbit splittings at the band edges", "method": {"name": "r²SCAN with spin–orbit coupling", "program": "dft", "known_error": "In our tests on 11 semiconductors with no atom heavier than tellurium, r²SCAN's split-off energies were typically 5% under the measured ones (in Carrier and Wei, arXiv:cond-mat/0403409), while its gaps are usually too narrow, and its spin splittings have had only one test against measurement (Sakano et al., arXiv:1205.3005)."}, "notes": ["The bands, and so the gap, were made self-consistent with spin–orbit coupling, with no atom moved.", "The crystal has an inversion, which with time reversal keeps every level twofold, so no band's spins are split.", "Coordinates of k are in the reciprocal axes of the conventional cell.", "The remaining notes are on the crystal's structure and ground state.", "In our tests on thirteen oxides of pentavalent V, the gap in r²SCAN was from 13% narrower than the measured one to 30% wider, and more often wider."], "values": {"r²SCAN_gap_without_the_coupling_eV": 3.21, "r²SCAN_gap_with_the_coupling_eV": 3.18, "valence_top_at": "Γ", "conduction_bottom_at": "zone-boundary point k = (0.5, 0, 0)", "valence_spin_splitting_meV": 0, "valence_spin_splitting_coefficient_α_eV_Å": 0, "conduction_spin_splitting_meV": 0, "conduction_spin_splitting_coefficient_α_eV_Å": 0}, "structure": {"cell": {"a": 6.253, "b": 7.169, "c": 11.229}, "sites": [["Ca", "4c", 0.1174, 0.25, 0], ["Ca", "4d", 0.3844, 0.5263, 0.25], ["V", "4c", 0.6196, 0.25, 0], ["O", "8e", 0.2165, 0.566, 0.0269], ["O", "8e", 0.4545, 0.2345, 0.6224], ["Br", "4d", 0.0523, 0.8533, 0.25]], "relaxed_in": "r²SCAN", "starting_structure": "a guess, made by putting other elements into another crystal's structure, and relaxing or resizing it with learned potentials"}, "ground_state": {"method": "r²SCAN", "program": "dft", "energy_above_hull_meV_per_atom": 0, "magnetic_order": "none"}, "notes_on_the_results": {"notes": ["Without the coupling, neither edge is a threefold level that lies clear of the other bands, so no split-off energy is given."]}, "run_times": {"this_property": ["r²SCAN+SOC single point with band energies (32 atoms, 16 k-points, with a search for the band edges over many further k-points): 57 s on 16 vCPUs (Intel Xeon)."]}}